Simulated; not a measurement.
{"formula": "CaCu3O4", "space_group": "Pm-3n", "property": "refractive index and optical absorption", "method": {"name": "r²SCAN by independent particles, moved to HSE06's gap, without excitons, local fields, phonons or spin–orbit coupling", "program": "dft", "known_error": "We have no test on magnets, and in our tests on 54 other crystals with direct gaps over 1.2 eV, it missed the refractive index measured below the gap by 3% on average."}, "notes": ["The onsets share the error of HSE06's gap. In our tests on nine magnetic oxides of copper, HSE06's gap was always wider than the measured one, by 1.4 eV on average.", "The remaining notes are on the crystal's structure and ground state.", "r²SCAN can choose the wrong magnetic order, or give one to a crystal that really has none."], "caution": "Some of these results are doubtful; see the notes after them.", "structure": {"cell": {"a": 5.544}, "sites": [["Ca", "2a", 0, 0, 0], ["Cu", "6c", 0.25, 0, 0.5], ["O", "8e", 0.25, 0.25, 0.25]], "relaxed_in": "r²SCAN", "starting_structure": "a calculated one from the Materials Project"}, "values": {"refractive_index_at_long_wavelengths": 2.62, "electronic_permittivity": 6.86, "refractive_index_at_589_nm": 2.94, "abbe_number": null, "onset_of_direct_absorption_at_1_per_μm_eV": 2.79, "onset_above_band_gap_eV": 0.39, "onset_of_direct_absorption_at_10_per_μm_eV": 2.87, "direct_absorption_at_589_nm_per_μm": 0, "efficiency_of_an_ideal_solar_cell_0.5_μm_thick_by_direct_absorption_percent": 6.1}, "ground_state": {"method": "r²SCAN", "program": "dft", "energy_above_hull_meV_per_atom": 0, "magnetic_order": "antiferromagnetic"}, "notes_on_the_results": {"notes": ["Every transition is moved up by 2.21 eV, which makes the least direct gap 2.79 eV, as in HSE06. The band gap in HSE06 is 2.40 eV, and without phonons nothing is absorbed between the two.", "The transition across r²SCAN's least direct gap is weak: its Kane energy 2|p|²/m is 0.04 eV, as a mean over polarisations. No transition at that point up to 3.0 eV higher has a mean Kane energy of 1 eV. But absorption is strong just above that gap, so the transition across the least direct gap doesn't describe the edge.", "The polarisations' onsets lie close together: their spread, from where one reaches 1 per μm to where all do, is 0.04 eV.", "Up to 10 eV, the mean ε₂, smoothed, has peaks of 11 at 3.4 eV and 5.1 at 7.1 eV.", "The mean index rises by 0.4063 from 656 to 486 nm, for an Abbe number of 4.8, which doesn't count, since the crystal absorbs at or near those wavelengths.", "Sunlight (AM1.5G) offers 7.5 mA/cm² above the band gap of 2.40 eV, of which a film 500 nm thick on a mirror, with no reflection at its front, absorbs 3.2. With only the radiative loss of a perfect absorber with that gap, a film's efficiency would be 6.1%. That counts only direct absorption. With so indirect a gap a real film also absorbs with a phonon's help, as silicon does, and could be far more efficient. That is as uncertain as the absorption near the edge.", "The shift exceeds the gap that it corrects, so the strength of the absorption near the edge is uncertain. Where that absorption is strong, the index is uncertain too, even at long wavelengths. In a magnet one shift for all transitions is crude, and those within an ion's own shell, which colour many such crystals, are missing. Its magnetic order, with its orbitals, has less symmetry than the given structure, and so adds to any difference between polarisations. Domains, or warmth, would average that part out.", "The order of its spins splits polarisations that the given structure makes alike, so the spread of the onsets is unsure, and the birefringence may owe something to that order.", "The remaining notes are on the crystal's structure and ground state.", "In its magnetic order, a distortion strains the crystal by up to 0.2% and shifts atoms by up to 0.03 Å, which is averaged out in the structure that is given.", "Without a U, the gap in r²SCAN of a compound with moments on an open d shell can be several times too narrow."]}, "run_times": {"this_property": ["HSE06 single point with band energies (32 atoms, 36 k-points, bands at 4 k-points, spin-polarised): 5.9 min on 32 vCPUs (AMD EPYC).", "r²SCAN single point with independent-particle optics, 2 runs (32 atoms, 128 k-points, spin-polarised): 52 s (1 k-point for the optics, 60 empty bands) and 29 min (101 empty bands) on 16 vCPUs (AMD EPYC).", "Together these used 11 vCPU-hours."]}}